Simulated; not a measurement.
{"property": "hyperfine couplings of a paramagnetic defect, as ESR and ENDOR would see them", "host": "rutile SnO₂", "formula": "SnO2", "defect": "Mn on a site of Sn", "symbol": "Mn_Sn", "charge": -1, "spin_S": "2", "method": "Every coupling is calculated by DFT, and not measured, in the plane-wave PAW program VASP 6.6.1 (a patched build), with the tensors as in Szász, Hornos, Marsman and Gali (Phys. Rev. B 88, 075202). Each is under its method's name: the screened hybrid HSE06; DD-PBE0, an unscreened hybrid with a share of 1/ε∞ = 0.243 of exact exchange (with ε∞ from r²SCAN in our DFT code); the meta-GGA r²SCAN; or the GGA PBEsol. With less exact exchange a trapped carrier tends to spread further. The cell has 120 sites, on r²SCAN's lattice from our DFT code, with one mean-value k-point, a cutoff of 400 eV and the PAW files Mn_pv, O and Sn_d_GW. The starting structure and the spin came from an earlier search over sites, shapes and spins, in r²SCAN and HSE06 in our DFT code. HSE06 relaxed it at that spin, aiming at forces under 0.05 eV/Å. Each method was then made self-consistent at that one structure and spin, from HSE06's orbitals. To show the one k-point's error, which is probably smaller in the hybrids, PBEsol was also run on a 2×2×2 Monkhorst–Pack mesh. The contact term includes VASP's perturbative term for the core's polarisation at Mn and O, which VASP finds with a GGA's potential in every method. It leaves out the frozen core's polarisation at Sn. No zero-field splitting is given, since this method can't give one for spins on heavier atoms or on separate anions. The calculation is scalar-relativistic, with no spin–orbit coupling, and so has no g shift and no orbital term. It has no vibrations either. Nuclear spins, moments and abundances are from EasySpin's table, after Stone (IAEA INDC(NDS)-0658 and 0650).", "lab_check": "For transition-metal guests' own nuclei, the method missed its check against 28 measured couplings: HSE06's median error in a coupling's size was 39%, with 8 within 30%. DD-PBE0's was 39%, r²SCAN's 51% and PBEsol's 48%. Even the 16 d³ and d⁵ ions of V to Fe, which have little orbital moment, were all too small in size in HSE06, by 30 to 57%. The 5 d⁷ and d⁸ ions of Co, Ni and Cu, whose orbital term is left out, were all too large, by 15 to 216%. For nuclei other than transition-metal guests' own, the method passed its check against 73 measured couplings of 45 centres: HSE06's median error in a coupling's size was 7%, with 65 within 30%. DD-PBE0's was 7%, r²SCAN's 10% and PBEsol's 19%. HSE06's median error in 16 measured quadrupole couplings' sizes was 8%, and 58 of 71 centres had the point group of their source's model. Signs weren't checked, and many of the measured values were read from abstracts or from others' tables. Another 8 measured centres have no finished calculation.", "known_error": "In tests in HSE06 on a few centres, the largest coupling of the atom with the most spin changed by up to 7% in a cell twice as large (5 centres, in SiC, AlN, Si₃N₄ and HfO₂), by up to 3% with a higher cutoff and finer grids (9 centres), and by under 1% when relaxed further (10). In the first two of those tests, weaker couplings changed by up to 11% and 6%. All of those were at the Γ point. For five more centres in smaller cells of InGaZnO₄, In₂O₃ and ZnO, three of them at a mean-value point, the higher cutoff and finer grids changed none by over 4%. In narrower gaps the spin reaches further, and the errors are larger: for Se⁺ in Si, in PBEsol, 512 sites on a mesh changed the nearest Si's coupling by about 20%, and a weaker one by over a factor of two. Each PAW file was tested on a few small radicals or free ions, against all-electron X2C in PySCF in the same functional, with the coupling's operator by our own code. Each isotope below has VASP's error in a for the worst test with s-like spin, and for the worst with pure p or d spin, whose a comes from polarisation alone, where there was such a test. Those errors are percentages of the all-electron HSE06 value, and a positive one lies on the side away from zero. With p or d spin, much of r²SCAN's and PBEsol's difference from HSE06 in a is this error in the core's treatment, so b and the atoms' spins compare the functionals more fairly. The field gradients weren't tested in that way. Quadrupole couplings of B, Zn, Ga, Ge and In may be somewhat off. Searching 47 defects again, with three times the random moves, found a state that was over 0.1 eV lower at 5 of their 154 stable charges (3%), all in oxides.", "definitions": "Couplings are for H = S·A·I, with the state's whole spin S, and include the sign of the isotope's magnetic moment. The isotropic part a is the contact term. The axial part b is half of the dipolar principal value of largest size, so an axial tensor has a + 2b along its axis and a − b across it. At g = 2, 28.0 MHz splits a line by 1 mT. Vzz is the electric field gradient's principal value of largest size, and η is |Vxx − Vyy|/|Vzz|. In the methods other than HSE06, b and Vzz are from the principal values whose axes lie nearest to HSE06's. An atom's spin is the net spin, in electrons, of all the space that is nearer to it than to any other atom, so a vacancy's is shared among its neighbours. The parts by angular momentum are those within its PAW sphere, which misses much of a diffuse orbital and can take in some of a neighbour's. Places are in Å from the defect's middle. They and the axes are in the Cartesian frame of the primitive cell below. A small v is a vacancy.", "notes": ["Spin lies in the d shell of Mn. Except in high-spin d⁵ and octahedral d³, the missing orbital term can change its couplings by up to a factor of three, or even their sign."], "structure_in_HSE06": {"in_words": "One Mn lies on a 6-fold site of Sn, with 6 O at 1.95 to 2.12 Å.", "atoms_as_element_x_y_z_spin": ["Mn 0.00 0.00 0.00 3.81", "O -0.87 0.88 1.51 -0.01", "O 0.87 -0.88 -1.51 -0.01", "O 1.45 1.45 0.00 0.02", "O -1.45 -1.45 0.00 0.02", "O 0.95 -0.95 1.63 0.06", "O -0.95 0.95 -1.63 0.06"]}, "spin_on_all_atoms_by_element": {"HSE06": {"Mn": 3.81, "O": 0.16, "Sn": 0.03}, "DD-PBE0": {"Mn": 3.81, "O": 0.16, "Sn": 0.03}, "r²SCAN": {"Mn": 3.76, "O": 0.2, "Sn": 0.04}, "PBEsol": {"Mn": 3.57, "O": 0.33, "Sn": 0.1}, "PBEsol on the mesh": {"Mn": 3.57, "O": 0.34, "Sn": 0.1}}, "isotopes": {"⁵⁵Mn": {"I": "5/2", "γ/2π_MHz/T": 10.529, "Q_barn": 0.33, "natural_abundance_percent": 100.0, "tests_on_radicals": {"with pure d spin": {"all_electron_a_in_HSE06_MHz": -291, "VASP's_error_percent": {"HSE06": -9, "r²SCAN": 13, "PBEsol": 0}}}}, "¹¹⁹Sn": {"I": "1/2", "γ/2π_MHz/T": -15.966, "natural_abundance_percent": 8.59, "tests_on_radicals": {"with s-like spin": {"all_electron_a_in_HSE06_MHz": -4108, "VASP's_error_percent": {"HSE06": -2, "r²SCAN": -3, "PBEsol": 4}}, "with pure p spin": {"all_electron_a_in_HSE06_MHz": -1134, "VASP's_error_percent": {"HSE06": -9, "r²SCAN": -22, "PBEsol": 8}}, "VASP's_error_in_b_in_HSE06_percent": 0}}, "¹⁷O": {"I": "5/2", "γ/2π_MHz/T": -5.774, "Q_barn": -0.0256, "natural_abundance_percent": 0.038, "tests_on_radicals": {"with s-like spin": {"all_electron_a_in_HSE06_MHz": -275, "VASP's_error_percent": {"HSE06": 3, "r²SCAN": 15, "PBEsol": 6}}, "with pure p spin": {"all_electron_a_in_HSE06_MHz": -58.8, "VASP's_error_percent": {"HSE06": 5, "r²SCAN": 69, "PBEsol": 19}}, "VASP's_error_in_b_in_HSE06_percent": 2}}}, "about_the_shells": "No symmetry was imposed on the runs. The approximate point group has those of the crystal's operations that keep the nearby atoms within 0.07 Å (0.2 Å in a flexible network, if its bonds match), and the main spins and their couplings within 15%, in HSE06 or on a mesh if one was run. Spins and tensors are averaged over it, since the supercell and its k-point often have less symmetry than the defect. Where they split like nuclei by more than that, the group found is too low. A shell is the nuclei of one element that lie about as far from the defect's middle and whose principal values match within about 5% of the largest, by symmetry or by chance. Its values are their mean, and its place, neighbours and axis are those of one of them. Only the defect's own atoms, those with the most spin and the most strongly coupled are given, and none that lies nearly as close to the defect's image in the next cell. The values are for one frozen structure, whose spin can be gathered on fewer atoms than ESR finds. A real centre that hops or tunnels between like distortions shows their average, and one on another of the host's sites may differ.", "approximate_point_group": "C2h", "shells": [{"nucleus": "⁵⁵Mn", "count": 1, "role": "the defect's own and the one with the most spin in HSE06", "place_Å": "0.00 0.00 0.00", "neighbours": "6 O at 1.95 to 2.12 Å", "spin_on_each_atom": {"HSE06": 3.812, "DD-PBE0": 3.807, "r²SCAN": 3.758, "PBEsol": 3.567, "PBEsol on the mesh": 3.567}, "spin_in_its_sphere_in_HSE06": {"s": 0.019, "p": 0.025, "d": 3.747}, "isotropic_a_MHz": {"HSE06": -148, "DD-PBE0": -148, "r²SCAN": -125, "PBEsol": -124, "PBEsol on the mesh": -122}, "core's_part_of_a_in_HSE06_MHz": -248, "axial_b_MHz": {"HSE06": -31.3, "DD-PBE0": -31.2, "r²SCAN": -30.2, "PBEsol": -25.6, "PBEsol on the mesh": -25.5}, "principal_values_in_HSE06_MHz": [-211, -139, -95.0], "axis_of_b_in_HSE06": "-0.48 0.48 0.74", "quadrupole_coupling_eQVzz/h_MHz": {"HSE06": 67.3, "DD-PBE0": 66.8, "r²SCAN": 63.3, "PBEsol": 46.0, "PBEsol on the mesh": 45.6}, "η_in_HSE06": 0.67}, {"nucleus": "¹¹⁹Sn", "count": 2, "place_Å": "0.02 -0.02 3.16", "from_the_nearest_atom_with_the_most_spin_Å": 3.16, "neighbours": "6 O at 2.01 to 2.09 Å", "spin_on_each_atom": {"HSE06": 0.004, "DD-PBE0": 0.005, "r²SCAN": 0.005, "PBEsol": 0.007, "PBEsol on the mesh": 0.007}, "spin_in_its_sphere_in_HSE06": {"s": 0.004, "p": 0.002}, "isotropic_a_MHz": {"HSE06": -47.6, "DD-PBE0": -47.9, "r²SCAN": -61.2, "PBEsol": -72.6, "PBEsol on the mesh": -82.6}, "axial_b_MHz": {"HSE06": -1.51, "DD-PBE0": -1.51, "r²SCAN": -1.46, "PBEsol": -1.59, "PBEsol on the mesh": -1.54}, "principal_values_in_HSE06_MHz": [-50.7, -46.5, -45.7], "axis_of_b_in_HSE06": "0.12 -0.12 0.99"}, {"nucleus": "¹¹⁹Sn", "count": 2, "caution": "Some of these results are doubtful; see the notes after them.", "place_Å": "2.36 -2.37 1.61", "from_the_nearest_atom_with_the_most_spin_Å": 3.71, "neighbours": "6 O at 2.00 to 2.08 Å", "spin_on_each_atom": {"HSE06": 0.003, "DD-PBE0": 0.003, "r²SCAN": 0.004, "PBEsol": 0.003, "PBEsol on the mesh": 0.005}, "spin_in_its_sphere_in_HSE06": {"s": 0.002, "p": 0.002, "d": 0.001}, "isotropic_a_MHz": {"HSE06": -27.5, "DD-PBE0": -27.7, "r²SCAN": -38.6, "PBEsol": -17.2, "PBEsol on the mesh": -56.0}, "axial_b_MHz": {"HSE06": -1.11, "DD-PBE0": -1.12, "r²SCAN": -1.1, "PBEsol": -1.12, "PBEsol on the mesh": -1.03}, "principal_values_in_HSE06_MHz": [-29.7, -26.7, -26.0], "axis_of_b_in_HSE06": "0.71 -0.71 -0.07", "notes_on_the_results": {"caution": ["Between the one k-point and the mesh, PBEsol differs by over a third in this shell's largest hyperfine coupling, so every method is rough there."]}}, {"nucleus": "¹¹⁹Sn", "count": 4, "place_Å": "2.36 2.35 -1.58", "from_the_nearest_atom_with_the_most_spin_Å": 3.69, "neighbours": "6 O at 2.04 to 2.08 Å", "spin_on_each_atom": {"HSE06": 0.003, "DD-PBE0": 0.003, "r²SCAN": 0.004, "PBEsol": 0.007, "PBEsol on the mesh": 0.006}, "spin_in_its_sphere_in_HSE06": {"s": 0.002, "p": 0.001}, "isotropic_a_MHz": {"PBEsol": -102, "PBEsol on the mesh": -77.1}, "axial_b_MHz": {"HSE06": -1.03, "DD-PBE0": -1.03, "r²SCAN": -1.05, "PBEsol": -1.07, "PBEsol on the mesh": -1.04}, "principal_values_in_HSE06_MHz": [-26.9, -24.0, -23.7], "axis_of_b_in_HSE06": "-0.55 -0.51 0.67"}, {"nucleus": "¹¹⁹Sn", "count": 2, "place_Å": "-2.33 2.34 1.58", "from_the_nearest_atom_with_the_most_spin_Å": 3.66, "neighbours": "6 O at 2.06 to 2.10 Å", "spin_on_each_atom": {"HSE06": 0.002, "DD-PBE0": 0.002, "r²SCAN": 0.002, "PBEsol": 0.003, "PBEsol on the mesh": 0.003}, "spin_in_its_sphere_in_HSE06": {"s": 0.002, "p": 0.001}, "isotropic_a_MHz": {"HSE06": -19.3, "DD-PBE0": -19.2, "r²SCAN": -26.1, "PBEsol": -44.1, "PBEsol on the mesh": -42.1}, "axial_b_MHz": {"HSE06": -0.79, "DD-PBE0": -0.79, "r²SCAN": -0.8, "PBEsol": -0.88, "PBEsol on the mesh": -0.88}, "principal_values_in_HSE06_MHz": [-20.8, -18.6, -18.3], "axis_of_b_in_HSE06": "0.64 -0.64 -0.43"}, {"nucleus": "¹⁷O", "count": 2, "place_Å": "0.95 -0.95 1.63", "from_the_nearest_atom_with_the_most_spin_Å": 2.12, "neighbours": "2 Sn at 2.00 to 2.01 Å and 1 Mn at 2.12 Å", "spin_on_each_atom": {"HSE06": 0.055, "DD-PBE0": 0.056, "r²SCAN": 0.059, "PBEsol": 0.061, "PBEsol on the mesh": 0.061}, "spin_in_its_sphere_in_HSE06": {"s": 0.006, "p": 0.031}, "isotropic_a_MHz": {"HSE06": -13.1, "DD-PBE0": -13.2, "r²SCAN": -14.7, "PBEsol": -9.26, "PBEsol on the mesh": -11.8}, "core's_part_of_a_in_HSE06_MHz": 1.22, "axial_b_MHz": {"HSE06": -1.58, "DD-PBE0": -1.6, "r²SCAN": -1.54, "PBEsol": -1.13, "PBEsol on the mesh": -1.04}, "principal_values_in_HSE06_MHz": [-16.3, -12.3, -10.7], "axis_of_b_in_HSE06": "0.42 -0.42 0.80", "quadrupole_coupling_eQVzz/h_MHz": {"HSE06": 5.79, "DD-PBE0": 5.78, "r²SCAN": 5.59, "PBEsol": 5.82, "PBEsol on the mesh": 5.8}, "η_in_HSE06": 0.78}, {"nucleus": "¹⁷O", "count": 2, "place_Å": "1.45 1.45 0.00", "from_the_nearest_atom_with_the_most_spin_Å": 2.05, "neighbours": "2 Sn at 2.04 Å and 1 Mn at 2.05 Å", "spin_on_each_atom": {"HSE06": 0.021, "DD-PBE0": 0.021, "r²SCAN": 0.026, "PBEsol": 0.031, "PBEsol on the mesh": 0.033}, "spin_in_its_sphere_in_HSE06": {"s": 0.003, "p": 0.002}, "isotropic_a_MHz": {"HSE06": -7.21, "DD-PBE0": -7.17, "r²SCAN": -10.2, "PBEsol": -12.8, "PBEsol on the mesh": -10.5}, "core's_part_of_a_in_HSE06_MHz": 0.07, "axial_b_MHz": {"HSE06": 0.41, "DD-PBE0": 0.42, "r²SCAN": 0.46, "PBEsol": 0.36, "PBEsol on the mesh": 0.46}, "principal_values_in_HSE06_MHz": [-7.86, -7.39, -6.38], "axis_of_b_in_HSE06": "-0.06 0.06 1.00", "quadrupole_coupling_eQVzz/h_MHz": {"HSE06": 6.53, "DD-PBE0": 6.51, "r²SCAN": 6.28, "PBEsol": 6.49, "PBEsol on the mesh": 6.41}, "η_in_HSE06": 0.21}, {"nucleus": "¹⁷O", "count": 2, "place_Å": "-0.87 0.88 1.51", "from_the_nearest_atom_with_the_most_spin_Å": 1.95, "neighbours": "1 Mn at 1.95 Å and 2 Sn at 2.07 to 2.08 Å", "spin_on_each_atom": {"HSE06": -0.01, "DD-PBE0": -0.008, "r²SCAN": -0.004, "PBEsol": 0.017, "PBEsol on the mesh": 0.018}, "spin_in_its_sphere_in_HSE06": {"s": -0.002, "p": -0.024}, "isotropic_a_MHz": {"HSE06": 2.23, "DD-PBE0": 2.2, "r²SCAN": 0.93, "PBEsol": 0.26, "PBEsol on the mesh": 0.65}, "core's_part_of_a_in_HSE06_MHz": -0.84, "axial_b_MHz": {"HSE06": 1.92, "DD-PBE0": 1.89, "r²SCAN": 1.96, "PBEsol": 1.99, "PBEsol on the mesh": 1.95}, "principal_values_in_HSE06_MHz": [6.07, 1.5, -0.87], "axis_of_b_in_HSE06": "-0.36 0.36 0.86", "quadrupole_coupling_eQVzz/h_MHz": {"HSE06": 6.74, "DD-PBE0": 6.71, "r²SCAN": 6.52, "PBEsol": 6.49, "PBEsol on the mesh": 6.45}, "η_in_HSE06": 0.17}], "agreement_between_methods": {"about": "Each is against HSE06. The overlap is 1 − Σ|s − s′|/Σ(|s| + |s′|) over all atoms, and is 1 where their spins are the same. The counts and the mean are over the shells above that have a principal value of 5 MHz or more in HSE06, and the mean is of the changes' sizes, in the principal value whose axis lies nearest to that of HSE06's largest. DD-PBE0 has nearly HSE06's share of exact exchange in this host, so their agreement is little test.", "DD-PBE0": {"overlap_of_the_atoms'_spins": 1.0, "shells_with_the_same_sign_of_a": "8 of 8", "same_strongest_shell": true, "mean_change_in_the_largest_principal_value_percent": 1}, "r²SCAN": {"overlap_of_the_atoms'_spins": 0.99, "shells_with_the_same_sign_of_a": "8 of 8", "same_strongest_shell": true, "mean_change_in_the_largest_principal_value_percent": 33}, "PBEsol": {"overlap_of_the_atoms'_spins": 0.94, "shells_with_the_same_sign_of_a": "8 of 8", "same_strongest_shell": true, "mean_change_in_the_largest_principal_value_percent": 81}}, "host_crystal": {"space_group": "P4_2/mnm", "primitive_cell_Å": ["0.0000 0.0000 3.2007", "4.7596 0.0000 0.0000", "0.0000 4.7596 0.0000"], "supercell_matrix": [[-2, 2, -1], [2, -1, -2], [-2, -2, 1]], "nearest_image_Å": 12.4}, "run_times": ["a rough start in PBEsol or PBEsol+U, an HSE06 relaxation, and the couplings in HSE06 and then in the three other methods, and in PBEsol on a mesh, in VASP (120 atoms): 19,873 s on 16 vCPUs (Intel Xeon)."]}